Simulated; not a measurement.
{"formula": "Y6ZnTe3S2", "space_group": "C2/m", "property": "band gap", "method": {"name": "HSE06, without phonons or spin–orbit coupling, but for the values that name the coupling", "program": "dft", "known_error": "In our tests HSE06 closed several narrow gaps, of up to 0.3 eV, and an optical one of 0.75 eV. A zero can also be false where the real crystal has a lower symmetry."}, "notes": ["The calculation keeps the crystal's symmetry, so it could miss a gap that needs orbitals or charges to order, or atoms to pair."], "values": {"band_gap_eV": 0.0, "band_gap_with_spin_orbit_eV": 0.0}, "structure": {"cell": {"a": 7.132, "b": 12.34, "c": 7.376, "beta": 108.71}, "sites": [["Y", "4i", 0.2594, 0, 0.7842], ["Y", "8j", 0.2374, 0.1656, 0.216], ["Zn", "2a", 0, 0, 0], ["Te", "2d", 0, 0.5, 0.5], ["Te", "4h", 0, 0.1681, 0.5], ["S", "4g", 0, 0.3339, 0]], "relaxed_in": "r²SCAN+rVV10", "starting_structure": "a calculated one from the Alexandria database"}, "ground_state": {"method": "r²SCAN+rVV10", "program": "dft", "energy_above_hull_meV_per_atom": 20, "band_gap_eV": 0.0, "band_gap_with_spin_orbit_eV": 0.0, "magnetic_order": "none"}, "notes_on_the_results": {"notes": ["When HSE06 is made self-consistent with spin–orbit coupling, there is still no gap."]}, "run_times": {"this_property": ["HSE06 single point with band energies (12 atoms, 63 k-points, bands at 8 k-points): 37 s on 16 vCPUs (AMD EPYC).", "r²SCAN+SOC single point with band energies (12 atoms, 100 k-points, with a search for the band edges over many further k-points): 45 s on 16 vCPUs (AMD EPYC).", "HSE06+SOC single point with band energies (12 atoms, 63 k-points, bands at 4 k-points): 4.4 min on 32 vCPUs (AMD EPYC).", "r²SCAN single point (12 atoms, 32 k-points): 11 s on 4 vCPUs (AMD EPYC).", "r²SCAN single point (12 atoms, 288 k-points): 14 s on 16 vCPUs (AMD EPYC).", "r²SCAN single point with band energies (12 atoms, 160 k-points, bands at 241 k-points): 20 s on 16 vCPUs (AMD EPYC).", "Together these used 2.9 vCPU-hours."]}}